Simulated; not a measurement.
{"formula": "Os2OBr8", "space_group": "C2/m", "property": "electric field gradients and quadrupole couplings", "method": {"name": "r²SCAN+rVV10", "program": "dft", "known_error": "These runs use the DFT code's usual PAW data, as the ground state did."}, "notes": ["The gradients are for atoms at rest. Vzz is the tensor's principal value of largest size. A coupling is the size of eQVzz/h, for the isotope's tabulated quadrupole moment Q (Stone, IAEA, INDC(NDS)-0833, 2021). A site's number counts its element's sites in the structure's order.", "Spin–orbit coupling is left out, which can move the gradients at and beside Os. In our tests it moved some heavy elements' by next to nothing, and Bi's in Bi₂Se₃ by over half.", "We haven't compared a gradient at Os with measurement, so the known error doesn't cover it.", "The gradients are those of the magnetic state, whose order, uneven filling of the orbitals or slight distortion can give a site a gradient or an asymmetry that the structure's symmetry forbids. Where it makes a site's atoms differ, the largest is given. An NQR line leaves out the hyperfine field of that order, which would split it.", "The gradient at Os depends on how its open d shell is filled, which spin–orbit coupling, left out here, can change. In our tests on four salts of Fe with nearly degenerate d orbitals, the splittings were mostly 1.6 to 3 times too large.", "The remaining notes are on the crystal's structure and ground state.", "Without a U, the gap in r²SCAN+rVV10 of a compound with moments on an open d shell can be several times too narrow.", "The magnetic orders were compared without spin–orbit coupling, which is strong on Os, and can change which is lowest.", "r²SCAN+rVV10 can choose the wrong magnetic order, or give one to a crystal that really has none."], "caution": "Some of these results are doubtful; see the notes after them.", "structure": {"cell": {"a": 8.222, "b": 11.223, "c": 6.823, "beta": 96.46}, "sites": [["Os", "4i", 0.0946, 0, 0.2545], ["O", "2a", 0, 0, 0], ["Br", "4i", 0.1917, 0, 0.6228], ["Br", "4i", 0.376, 0, 0.1875], ["Br", "8j", 0.0922, 0.2174, 0.2696]], "relaxed_in": "r²SCAN+rVV10", "starting_structure": "a calculated one from the Alexandria database"}, "values": {"sites": {"Os": {"Vzz_1e21_V_per_m2": 15.8, "asymmetry": 0.83, "Vzz_axis": "at 89° to its shortest bond (to O)", "isotope": "189Os", "quadrupole_coupling_size_MHz": 328, "highest_NQR_line_MHz": 182}, "O": {"Vzz_1e21_V_per_m2": -6.05, "asymmetry": 0.94, "isotope": "17O", "quadrupole_coupling_size_MHz": 3.75, "highest_NQR_line_MHz": 1.0}, "Br1": {"Vzz_1e21_V_per_m2": -41.9, "asymmetry": 0.3, "isotope": "79Br", "quadrupole_coupling_size_MHz": 313, "highest_NQR_line_MHz": 159}, "Br2": {"Vzz_1e21_V_per_m2": 48.2, "asymmetry": 0.24, "isotope": "79Br", "quadrupole_coupling_size_MHz": 360, "highest_NQR_line_MHz": 182}, "Br3": {"Vzz_1e21_V_per_m2": 39.3, "asymmetry": 0.32, "isotope": "79Br", "quadrupole_coupling_size_MHz": 293, "highest_NQR_line_MHz": 149}}}, "ground_state": {"method": "r²SCAN+rVV10", "program": "dft", "energy_above_hull_meV_per_atom": 42, "magnetic_order": "antiferromagnetic"}, "notes_on_the_results": {"notes": ["By Löwdin's projections in the DFT code, Os's d orbitals hold 6.29 electrons, and dxy + dx²−y² − (dxz + dyz)/2 − dz² is −0.09, with z along the axis of Vzz. These counts move charge from anions to cations, so they compare only between sites with like neighbours, and to about 0.03 electron. A positive imbalance makes Vzz more positive, but uneven p orbitals, which aren't counted, often outweigh it.", "Where the asymmetry is near 1, Vzz's sign and axis say little."]}, "run_times": {"this_property": ["r²SCAN+rVV10 single point with electric field gradients (22 atoms, 80 k-points, spin-polarised): 2.8 min on 4 vCPUs (Intel Xeon).", "r²SCAN+rVV10 single point (22 atoms, 80 k-points, spin-polarised): 26 s on 16 vCPUs (AMD EPYC).", "Together these used 18 vCPU-minutes."]}}